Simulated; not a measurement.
{"formula": "Sr2H2Po", "space_group": "I4/mmm", "property": "relaxed structure and formation energy", "method": {"name": "r²SCAN", "program": "our DFT code", "known_error": "On compounds other than oxides and halides in our tests, it missed measured formation enthalpies by 0.06 eV per atom and volumes by 1.6% on average."}, "notes": ["A learned potential took the relaxation's first steps, and DFT finished it. No distortion of lower symmetry was looked for, except any that an order of spins or orbitals brings, so the crystal may be unstable against one.", "The values with spin–orbit coupling rest on a further run, with no atom moved. All the others leave it out. In our tests on six compounds, our DFT code and VASP differed by 0.01 eV per atom on average in the coupling's effect on the formation energy.", "The hull is built from a list of measured and predicted phases of these elements, in the same method. Most of those were relaxed by a learned potential and then loosely by DFT, which in a few left the potential's cell as it was.", "Without spin–orbit coupling, which lowers free atoms of Tl, Pb, Bi and Po, the cohesive energy is too high.", "The density takes Po's mass number as 209.", "The formation energy leaves out zero-point energy, which matters with so much hydrogen.", "Our list of phases has no other structure of this formula, so none was compared.", "Nearly all the compounds of Po from which the hull is built are copies of like elements' compounds, so a missing competing phase is likelier than usual.", "Polonium has no stable isotope, so this crystal is radioactive.", "Without spin–orbit coupling, the gap in r²SCAN of a compound of Pb, Bi or Po can be far wider than the real one, as it is in PbTe and Bi₂Te₃.", "With spin–orbit coupling a gap in r²SCAN is usually too narrow, so it needn't be nearer the real one than the gap without."], "values": {"formation_energy_eV_per_atom": -1.108, "energy_above_hull_meV_per_atom": 0, "cohesive_energy_eV_per_atom": 3.19, "band_gap_eV": 1.69, "gap_is_direct": false, "least_direct_gap_eV": 1.98, "density_g_per_cm3": 5.44, "volume_Å3_per_atom": 23.57, "magnetic_order": "none", "formation_energy_with_spin_orbit_eV_per_atom": -1.062, "band_gap_with_spin_orbit_eV": 1.26, "least_direct_gap_with_spin_orbit_eV": 1.32, "dimensions_of_bonding": 3, "is_polar": false, "nearest_neighbours_Å": {"Sr–H": 2.5, "Sr–Po": 3.58}, "neighbours": {"Sr": "4 H at 2.50 Å and 4 Po at 3.58 Å", "H": "4 Sr at 2.50 Å", "Po": "8 Sr at 3.58 Å"}, "shortest_distances_of_other_pairs_Å": {"Sr–Sr": 3.9}, "lowest_mixture_of_other_formulas": [{"formula": "SrH2", "space_group": "Pnma", "share_of_atoms": 0.6, "formation_energy_eV_per_atom": -0.661, "structure_is_from": "the Materials Project"}, {"formula": "SrPo", "space_group": "Fm-3m", "share_of_atoms": 0.4, "formation_energy_eV_per_atom": -1.775}], "energy_above_that_mixture_meV_per_atom": -1}, "structure": {"cell": {"a": 4.247, "c": 13.07}, "sites": [["Sr", "4e", 0, 0, 0.3508], ["H", "4d", 0, 0.5, 0.25], ["Po", "2a", 0, 0, 0]], "relaxed_in": "r²SCAN", "before_relaxation": {"source": "a guess, made by putting other elements into another crystal's structure, with its cell estimated from like compounds, by learned potentials and a fit to DFT's volumes", "space_group": "I4/mmm", "cell": {"a": 4.242, "c": 13.056}, "sites": [["Sr", "4e", 0, 0, 0.3503], ["H", "4d", 0, 0.5, 0.25], ["Po", "2a", 0, 0, 0]]}}, "notes_on_the_results": {"notes": ["Through its 4 H, Sr shares edges with 4 Sr, and corners with 4 Sr (Sr–H–Sr 116°). That count leaves out Po.", "The formation energy is relative to fcc Sr (ferromagnetic in r²SCAN, unlike the real metal; the moments lower that metal by about 8 meV per Sr atom), H₂ molecules and simple cubic Po.", "The relaxed crystal is itself among the listed phases, one built by analogy with a form of Sr₂H₂Te.", "No moments survive from a start with parallel spins.", "The band gap is indirect, from the zone-boundary point k = (0.5, 0, 0.5) to the zone-boundary point k = (0.5, 0.5, 0). The least direct gap lies at the zone-boundary point k = (0, 0, 1). Here k is in the reciprocal axes of the conventional cell."]}, "run_times": {"relaxation_and_ground_state": ["The learned potential PET-MAD, first guess at the structure, which DFT may not use (5 atoms): 9 s on 4 vCPUs (AMD EPYC).", "Our DFT code, r²SCAN single point, 3 runs (5 atoms): from 3 s (75 k-points) to 12 s (72 k-points, spin-polarised) on 4 vCPUs (Intel Xeon), summing to 24 s.", "Our DFT code, r²SCAN relaxation (5 atoms, 72 k-points, 8 steps): 26 s on 4 vCPUs (Intel Xeon).", "Our DFT code, r²SCAN single point with band energies, 2 runs (5 atoms, 72 k-points): 5 s (bands at 12 k-points) and 9 s (bands at 60 k-points) on 4 vCPUs (Intel Xeon).", "Our DFT code, r²SCAN+SOC single point with band energies (5 atoms, 75 k-points, bands at 8 k-points): 16 s on 4 vCPUs (Intel Xeon).", "Our DFT code, r²SCAN+SOC single point with band energies (5 atoms, 75 k-points, with a search for the band edges over many further k-points): 29 s on 16 vCPUs (Intel Xeon).", "Together these used 14 vCPU-minutes."]}}